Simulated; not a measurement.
{"formula": "CrF5", "space_group": "Pnma", "property": "effective masses", "method": {"name": "r²SCAN+U+rVV10 without spin–orbit coupling or phonons, as the bare bands' conductivity masses, averaged over each edge's carriers at 300 K", "program": "The DFT code and BoltzTraP2 26.3.1"}, "notes": ["A carrier's mass is the harmonic mean over directions.", "The distance to the next band is the least at one k-point, among the states within 0.1 eV of the edge.", "The moments are held in their order, which a real crystal may have lost at 300 K. Another order, even of nearly the same energy, can halve or double a heavy mass.", "Values are capped at 50 mₑ. A heavier mass is only rough, and the interpolation's noise can make it far too light.", "These masses can depend strongly on the U, and with the same U two codes differed by a quarter in one of our tests. Real carriers in such a crystal may hop as small polarons, which are left out.", "Coordinates of k are in the reciprocal axes of the conventional cell.", "The remaining notes are on the crystal's structure and ground state.", "In our tests on five chlorides and bromides, the gap in r²SCAN with a U was up to 1.5 eV too narrow. We have tested no fluoride, whose gap may be several eV too narrow.", "r²SCAN+U+rVV10 can choose the wrong magnetic order, or give one to a crystal that really has none."], "caution": "Some of these results are doubtful; see the notes after them.", "values": {"electron_mass_mₑ": 49, "electron_masses_by_direction_mₑ": {"along b": 40, "along a": "over 50", "along c": "over 50"}, "electron_density_of_states_mass_mₑ": 18, "effective_density_of_conduction_states_at_300_K_per_cm3": 2e+21, "conduction_bottom_at": "zone-boundary point k = (0.5, 0, 0)", "distance_to_the_next_conduction_band_of_its_spin_eV": 0.0, "hole_mass_mₑ": 12, "hole_masses_by_direction_mₑ": {"along a": 4.4, "along c": "over 50", "along b": "over 50"}, "hole_density_of_states_mass_mₑ": 22, "effective_density_of_valence_states_at_300_K_per_cm3": 2.6e+21, "valence_top_at": "zone-boundary point k = (0.5, 0.5, 0.5)", "distance_to_the_next_valence_band_of_its_spin_eV": 0.0}, "structure": {"cell": {"a": 5.31, "b": 7.984, "c": 7.598}, "sites": [["Cr", "4c", 0.2636, 0.25, 0.077], ["F", "4c", 0.0854, 0.25, 0.3012], ["F", "4c", 0.4272, 0.25, 0.8843], ["F", "4c", 0.4816, 0.25, 0.53], ["F", "8d", 0.2242, 0.5401, 0.614]], "relaxed_in": "r²SCAN+U+rVV10 (U = 1 eV on Cr)", "starting_structure": "a guess, made by putting other elements into another crystal's structure, and relaxing or resizing it with learned potentials"}, "ground_state": {"method": "r²SCAN+U+rVV10", "program": "dft", "energy_above_hull_meV_per_atom": 15, "magnetic_order": "antiferromagnetic", "kind_of_order_is_decided_in_this_method": false}, "notes_on_the_results": {"notes": ["Electrons, whose edge lies at the zone-boundary point k = (0.5, 0, 0): 40.0 mₑ along b, 55 along a and 58 along c, with a harmonic mean of 49.5. Their density-of-states mass, with all bands and valleys, is 18.3 mₑ. At the edge's own wavevector, the next band of its spin lies 0.08 eV higher. Among the states within 0.1 eV of the edge, that vertical distance falls to zero.", "The valence band comes within 0.02 eV of its top at the zone-boundary point k = (0.5, 0, 0) too.", "Holes, whose edge lies at the zone-boundary point k = (0.5, 0.5, 0.5): 4.42 mₑ along a, 59 along c and 3900 along b, with a harmonic mean of 12.3. Their band comes within 0.02 eV of that edge at the zone-boundary point k = (0.5, 0, 0), where the gap counts as direct. Their density-of-states mass, with all bands and valleys, is 22.3 mₑ. Two bands of one spin meet at the edge, to within 5 meV.", "The gap of these bands, 1.06 eV, is well under HSE06's, 3.09, but HSE06 can overstate the gaps of such compounds, so either may be the nearer.", "The remaining notes are on the crystal's structure and ground state.", "The crystal lies 15 meV per atom above another structure of this formula, one from the Materials Project in space group Pbcm.", "The magnetic order is undecided, since the lowest states are too close to rank with confidence.", "The gap depends on the order: in r²SCAN+U+rVV10 and on the same k-points, another state, with a net moment of 0.5 μB per formula unit, has a gap that is 0.07 eV narrower."], "on_the_method": {"known_error": "We have no test on magnets or on bands as narrow as its electrons' and holes', whose masses depend strongly on the functional and the U, and whose real carriers often hop as small polarons."}}, "run_times": {"this_property": ["r²SCAN+U+rVV10 single point with band energies, 5 runs (24 atoms, 128 k-points, spin-polarised): from 20 s (bands at 39 k-points) to 2.9 min (bands at 189 k-points) on 16 vCPUs, summing to 7.3 min.", "BoltzTraP2, band interpolation and Boltzmann transport (24 atoms, 12 bands, 188 irreducible k-points): 5 s on 4 vCPUs (AMD EPYC).", "Together these used 2.0 vCPU-hours."]}}